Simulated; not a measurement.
{"formula": "C9H7NS2", "space_group": "P2_1/c", "property": "effective masses", "method": {"name": "r²SCAN+rVV10 without spin–orbit coupling or phonons, as the bare bands' conductivity masses, averaged over each edge's carriers at 300 K", "program": "The DFT code and BoltzTraP2 26.3.1"}, "notes": ["A carrier's mass is the harmonic mean over directions.", "The distance to the next band is the least at one k-point, among the states within 0.1 eV of the edge.", "A density-of-states mass gives the effective density of states at 300 K, and can lie under the conductivity mass where a band isn't parabolic.", "Coordinates of k are in the reciprocal axes of the conventional cell.", "The remaining notes are on the crystal's structure and ground state.", "In a crystal of molecules, the gap in r²SCAN+rVV10 was typically 35 to 45% narrower than by G₀W₀ in our tests."], "caution": "The crystal's structure or ground state is in some doubt; see the notes after the results.", "values": {"electron_mass_mₑ": 6.2, "electron_masses_by_direction_mₑ": {"at 16° from [10−1]": 3.9, "along b": 5.4, "at 31° from [101]": 23}, "electron_density_of_states_mass_mₑ": 5.8, "effective_density_of_conduction_states_at_300_K_per_cm3": 3.5e+20, "conduction_bottom_at": "zone-boundary point k = (0.5, 0, 0)", "distance_to_the_next_conduction_band_eV": 0.0, "hole_mass_mₑ": 19, "hole_masses_by_direction_mₑ": {"along b": 15, "at 30° from the normal to the bc plane": 19, "at 11° from [10−1]": 28}, "hole_density_of_states_mass_mₑ": 12, "effective_density_of_valence_states_at_300_K_per_cm3": 1e+21, "valence_top_at": "zone-boundary point k = (0.5, 0, 0)", "distance_to_the_next_valence_band_eV": 0.0}, "structure": {"cell": {"a": 5.585, "b": 11.72, "c": 13.5, "beta": 107.12}, "sites": [["C", "4e", -0.0021, 0.1306, 0.3725], ["C", "4e", 0.1345, 0.6667, 0.625], ["C", "4e", 0.2005, 0.7328, 0.5544], ["C", "4e", 0.2892, 0.5913, 0.4337], ["C", "4e", 0.3282, 0.6996, 0.4788], ["C", "4e", 0.3923, 0.2561, 0.6226], ["C", "4e", 0.4094, 0.5596, 0.3615], ["C", "4e", 0.4317, 0.1357, 0.1671], ["C", "4e", 0.4889, 0.7242, 0.95], ["H", "4e", 0.1413, 0.5953, 0.0046], ["H", "4e", 0.1761, 0.5778, 0.6421], ["H", "4e", 0.1635, 0.5322, 0.4552], ["H", "4e", 0.2691, 0.1959, 0.6445], ["H", "4e", 0.3416, 0.1104, 0.2248], ["H", "4e", 0.3755, 0.0242, 0.8262], ["H", "4e", 0.5233, 0.6404, 0.9854], ["N", "4e", 0.1285, 0.6549, 0.0592], ["S", "4e", 0.0205, 0.2456, 0.8056], ["S", "4e", 0.1224, 0.0036, 0.3577]], "relaxed_in": "r²SCAN+rVV10", "starting_structure": "a measured one from the Crystallography Open Database"}, "ground_state": {"method": "r²SCAN+rVV10", "program": "dft", "energy_above_hull_meV_per_atom": 187, "magnetic_order": "none"}, "notes_on_the_results": {"notes": ["The remaining notes are on the crystal's structure and ground state.", "Its volume ends 7% smaller and its cell's a ends 11% shorter than in the measured structure from which it began. The calculation leaves out thermal and zero-point expansion."], "on_the_method": {"known_error": "We have no test on crystals of molecules or on bands as narrow as its electrons' and holes', whose masses depend strongly on the functional, and whose real carriers often hop as small polarons."}}, "run_times": {"this_property": ["r²SCAN+rVV10 single point with band energies, 6 runs (76 atoms, 12 k-points): from 7 s (bands at 1 k-point) to 92 s (bands at 320 k-points) on 16 vCPUs, summing to 5.1 min.", "BoltzTraP2, band interpolation and Boltzmann transport (76 atoms, 12 bands, 244 irreducible k-points): 4 s on 4 vCPUs (Intel Xeon).", "Together these used 81 vCPU-minutes."]}}